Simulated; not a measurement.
{"step": "Ru(Me-amd)2(CO)2* → Ru(Me-amd)(CO)2* + Me-amd*", "covered_by": "NH*, 6 in the cell, or 3.8 a nm²", "abbreviations": {"Me-amd": "N,N'-dimethylacetamidinate, C4H9N2"}, "face": "Ru(0001)", "about": "Part of a network of reactions for the thermal atomic layer deposition of Ru on itself. The slab was cut from the crystal at rev-vdW-DF2's lattice (a = 2.711, c = 4.276 Å), and is 6.4 Å thick, with its lowest 50% of atoms held. In rev-vdW-DF2's tests of this slab with Cl, CO and an adatom, a finer k-mesh than the energies' moved an energy of adsorption by up to 0.01 eV (0.5%), a wider cell (where the site was the same) by 0.01 eV (0.6%), and more held layers by 0.07 eV (3.3%), where the percentages are of those energies' mean size.", "method": "Plane-wave PAW DFT in our DFT code. rev-vdW-DF2 made the structures and vibrations, from starts that learned potentials proposed, and r²SCAN+rVV10, optB88-vdW and RPBE are single points on those structures. optB88-vdW is close kin to rev-vdW-DF2, so their agreement shows little. RPBE has no dispersion, so it binds large fragments too weakly, to the slab and to each other. A star marks what is adsorbed. Energies are electronic, with no zero-point energy unless they say so. PET-MAD ran with D3 dispersion. The slab is Ru100, with its lowest 50 atoms held, in a cell of 1.59 nm² by 27.5 Å, with a dipole correction. Its k-mesh is 2×2 shifted for structures and 3×3 shifted for energies, which are extrapolated from a Gaussian smearing of 0.2 eV. Each energy had a search for lower electronic states. rev-vdW-DF2's also tested for a magnet, and the other methods have spin only where it found one. In a bond or a structure the slab's atoms are marked (s) and the layer's (l), and z is from the slab's highest atom under the layer alone. Atoms count as bonded within 1.22 times the sum of their covalent radii plus 0.1 Å, and hollows of different stacking aren't told apart. Wavenumbers are with the slab held still, so by the reduced mass the stretch of a bond to one of its atoms is too low, by up to about half where that atom is much the lighter. The layer is held still too, so the stretch of a heavy atom's bond to one of its light atoms can be several times too low. The layer's copies are spectators, and whatever the equation names is added to them. Every structure has that same count, which stay whole on the slab but are arranged anew, and its energy is taken against the layer alone, as its own search arranged it, which needn't be the lowest way. What is added can squeeze the spectators into the rest of a small cell, which can cost more than on a wide face at this coverage. Only a metal atom that is added, bare or in a complex, may bond to spectators, and not if one of its ligands is their like. Any other bond to one counts as another species, and so as another step. Whether such a layer would form, or last at a process's temperature, isn't tested here. Each reactant and product is at its lowest found, in a cell of its own with the whole layer. But Ru(Me-amd)2(CO)2* was sought by landing the free molecule, so a lower form may lie behind a barrier. A path may pass through such a form, and the values still count from the given one.", "the_layer_alone_in_rev-vdW-DF2": {"copies_by_their_bonds": {"N to 3 Ru": 6}}, "search": "The learned potential PET-MAD began 32 scans, tried tops in 160 further arrangements of the spectators, and refined the lowest. A further search put DFT's top on the clean face among the spectators. Another search began from a low pose of Ru(Me-amd)2(CO)2* that DFT had relaxed. DFT tried only the lowest few paths, and a lower one may exist. Moves between sites, of the spectators too, are taken to be faster than the step.", "known_errors": ["Against 15 barriers of small molecules on Ru, Rh, Ir and NiAl, derived from measurements (three are those of functionals that match molecular beams, one of them RPBE), the mean absolute error was 0.41 eV (46% of the mean size) in rev-vdW-DF2, 0.50 (55%) in r²SCAN+rVV10, 0.35 (39%) in optB88-vdW and 0.16 (18%) in RPBE. On average rev-vdW-DF2 put the 7 from the gas 0.56 eV (77%) too low, the 5 splittings on the surface 0.29 eV (31%) too low and the 3 recombinations 0.28 eV (22%) too high. In rev-vdW-DF2, 29 differences between them of over 0.2 eV (0.87 on average) were 58% off, and 86% had the right sign. So rev-vdW-DF2 missed our pass mark (0.2 eV and 25%, with differences under 50% off and 85% right in sign). RPBE met it. Trends between faces are barely tested. No measured case had a halogen, a precursor or a large ligand, or was on Mo or a silicide.", "In all 26 whole reactions that were checked against tabulated enthalpies (of metal halides, carbonyls and RuO₄), all four methods put the way from the gaseous precursor to the film too far uphill, by a mean 1.6 to 1.9 eV a molecule (47% to 57% of the mean size). Their spread doesn't show this error, and how it's shared among the steps is unknown.", "That check is of clean faces. Among spectators only two values were checked, water's binding among O on Ru and CO's barrier to burning among O on Rh (with 0.44 of a layer, against the measured 0.5), and the mean absolute error was 0.18 eV (20% of the mean size) in rev-vdW-DF2, 0.33 (37%) in r²SCAN+rVV10, 0.18 (21%) in optB88-vdW and 0.27 (30%) in RPBE. These are too few for a pass.", "A lower arrangement may exist. A fragment that is no step's reactant has seldom had such a start.", "Of 161 random states and tops on covered faces, a search twice as long from another seed found one lower by over 0.1 eV for 29 (18%), by 1.12 eV at most, and only a higher one for 25. It found one for 1 of the 2 that had none.", "In 14 random cases with no spin in the narrower cells, VASP's r²SCAN+rVV10 gave the saddles' heights over their two ends within 0.008 eV of this program's on average (1.0% of their mean size), and 0.04 eV at worst."], "outcome": "The top is a saddle that was converged on DFT's forces, with a negative curvature along its mode. DFT relaxations from its two sides gave the structures before and after it. Those could stop at 0.05 eV/Å, so either may be a shelf and no true minimum. It's the highest point of a path of several stages, not all of which DFT followed.", "top_above_the_reactants_eV": {"covered": {"rev-vdW-DF2": 0.56, "r²SCAN+rVV10": 0.64, "optB88-vdW": 0.43, "RPBE": 0.16, "range": "0.48 eV, 107% of their mean size (0.21 eV without RPBE)"}, "clean": {"rev-vdW-DF2": 0.33, "r²SCAN+rVV10": 0.4, "optB88-vdW": 0.22, "RPBE": -0.04}}, "top_above_the_free_molecule_eV": {"covered": {"rev-vdW-DF2": -3.15, "r²SCAN+rVV10": -3.81, "optB88-vdW": -3.19, "RPBE": 0.64, "range": "4.45 eV, 165% of their mean size (0.66 eV without RPBE)", "signs": "differ, but only by RPBE's"}, "clean": {"rev-vdW-DF2": -4.39, "r²SCAN+rVV10": -5.13, "optB88-vdW": -4.39, "RPBE": -0.83}}, "rise_of_the_top_from_the_clean_face_eV": {"rev-vdW-DF2": 1.24, "r²SCAN+rVV10": 1.32, "optB88-vdW": 1.2, "RPBE": 1.47, "range": "0.27 eV, 21% of their mean size (0.12 eV without RPBE)", "signs": "agree"}, "entrance": "PET-MAD pressed the molecule through the layer onto the slab and lifted it off in several ways, and DFT relaxed only the highest point of the lowest one or two, with the height of its centre held and springs that keep its bonds from stretching far, which can raise it. A point whose layer then moved by over 0.8 Å is passed over, so the easiest way in may be lower. It lay 2.1 Å from the slab, and at -0.46 eV against the free molecule in rev-vdW-DF2. So no clear barrier over the gas was seen, but the potential may hide one further in. The layer moved by up to 0.3 Å in that relaxation, so a point further in may lie higher.", "rates": {"about": "By transition-state theory, at kT/h over the highest in free energy of the top and the two sides, with no tunnelling, diffusion or count of equivalent paths. Where two fragments meet, a constant is per site, and is to be multiplied by both coverages. The adsorbate's atoms vibrate harmonically on a rigid slab, with imaginary modes and those under 50 cm⁻¹ raised to that, which understates the entropy of what is loosely bound. They leave out the layer's own vibrations and the entropy of its arrangements. The products apart have no energy here, so no rise to them is counted.", "°C": [200, 300, 400], "forward": {"rev-vdW-DF2_zero_point_change_to_the_top_eV": -0.03, "rev-vdW-DF2_prefactor_over_the_top_at_300_°C_per_s": "8.7e+13", "log10_rate_constant_per_s": {"rev-vdW-DF2": [8.2, 9.3, 10.0], "r²SCAN+rVV10": [7.3, 8.5, 9.4], "optB88-vdW": [9.6, 10.4, 11.0], "RPBE": [12.5, 12.8, 13.0], "range": [5.2, 4.3, 3.6], "range_without_RPBE": [2.3, 1.9, 1.6]}}, "from_the_gas": {"about": "Of an ideal gas that is trapped at every collision, and then either leaves or takes this step, on 15 sites a nm². It assumes a free way to where the path begins, which may be a ready hole in the layer, so the real chance may be orders of magnitude lower.", "collisions_per_site_and_s_at_10_Pa": [4500.0, 4100.0, 3700.0], "log10_chance_per_collision_if_the_way_in_is_free": {"rev-vdW-DF2": [0.0, 0.0, 0.0], "r²SCAN+rVV10": [0.0, 0.0, 0.0], "optB88-vdW": [0.0, 0.0, 0.0], "RPBE": [-18.4, -17.1, -16.2], "range": [18.4, 17.1, 16.2], "range_without_RPBE": [0.0, 0.0, 0.0]}}}, "in_rev-vdW-DF2": {"apart": {"Ru(Me-amd)2(CO)2*": "Ru to 2 Ru; N to 1 Ru (×3); N to 2 Ru; C to 1 Ru"}, "along_the_path": {"before": {"eV_against_the_top_on_the_structures_mesh": -0.16, "parting_Ru1–N27_Å": 2.22, "bonded": "Ru to 2 Ru; N to 1 Ru (×4); C to 1 Ru"}, "top": {"eV_against_the_top_on_the_structures_mesh": 0.0, "parting_Ru1–N27_Å": 2.82, "bonded": "Ru to 3 Ru; N to 1 Ru (×4); C to 1 Ru"}, "after": {"eV_against_the_top_on_the_structures_mesh": -0.07, "parting_Ru1–N27_Å": 3.46, "bonded": "Ru to 3 Ru; N to 1 Ru (×4); C to 1 Ru"}}, "at_the_top": {"bonds_to_the_slab_Å": {"Ru1–Ru(s)": [2.58, 2.73, 2.96], "N6–Ru(s)": [2.11], "N12–Ru(s)": [2.18], "N21–Ru(s)": [2.1], "N27–Ru(s)": [2.12], "C34–Ru(s)": [2.04]}, "own_bonds_Å": {"C2–N6": 1.47, "N6–C7": 1.31, "C7–C8": 1.51, "Ru1–N12": 2.07, "C7–N12": 1.41, "N12–C13": 1.48, "C17–N21": 1.46, "N21–C22": 1.33, "C22–C23": 1.51, "C22–N27": 1.35, "N27–C28": 1.46, "Ru1–C32": 1.87, "C32–O33": 1.18, "Ru1–C34": 1.99, "C34–O35": 1.2}, "bader_charge_e": -0.95, "bader_charges_e": {"Ru1": 0.62, "C2": 0.31, "N6": -1.09, "C7": 0.92, "C8": 0.02, "N12": -0.98, "C13": 0.3, "C17": 0.32, "N21": -1.09, "C22": 1.0, "C23": 0.01, "N27": -1.06, "C28": 0.33, "C32": 0.77, "O33": -1.15, "C34": 0.67, "O35": -1.14}, "work_function_eV": {"the_layer_alone": 4.18, "with_it": 3.62}, "wavenumbers_cm-1": "87i 35 50 61 75 91 95 100 112 125 126 140 146 159 167 191 206 207 216 220 237 238 258 267 284 287 326 330 371 376 377 393 434 439 440 454 464 478 486 507 519 532 537 611 611 781 803 941 955 991 997 1006 1020 1064 1065 1078 1080 1087 1088 1094 1119 1121 1125 1249 1328 1347 1350 1359 1368 1380 1386 1392 1404 1408 1410 1413 1414 1424 1426 1442 1444 1451 1454 1481 1513 1675 1841 2854 2878 2886 2906 2925 2950 2951 2955 2959 2969 2980 2981 2983 3003 3015 3016 3047 3084", "to_the_nearest_spectators_Å": ["H31–H(l) 2.36", "H16–H(l) 2.43", "H18–N(l) 2.71"], "structure_Å": "Ru1 0.00 0.00 2.10; C2 -3.68 1.96 2.77; H3 -4.43 1.47 2.12; H4 -3.59 1.34 3.68; H5 -4.07 2.96 3.03; N6 -2.41 2.03 2.03; C7 -1.32 2.24 2.73; C8 -1.35 2.75 4.15; H9 -0.78 2.11 4.83; H10 -0.90 3.76 4.18; H11 -2.37 2.83 4.53; N12 -0.06 2.07 2.12; C13 1.07 2.67 2.87; H14 2.00 2.42 2.34; H15 1.14 2.28 3.89; H16 0.97 3.77 2.87; C17 -3.51 -2.61 2.85; H18 -4.17 -1.86 2.39; H19 -3.27 -2.28 3.87; H20 -4.08 -3.56 2.89; N21 -2.31 -2.73 2.02; C22 -1.18 -3.05 2.63; C23 -1.21 -3.72 3.99; H24 -2.19 -4.17 4.18; H25 -0.45 -4.51 4.03; H26 -0.98 -3.02 4.81; N27 0.02 -2.82 2.04; C28 1.21 -3.19 2.79; H29 1.20 -2.78 3.82; H30 2.10 -2.79 2.29; H31 1.34 -4.29 2.84; C32 -0.38 -0.38 3.89; O33 -0.60 -0.62 5.02; C34 1.97 -0.26 1.95; O35 2.83 -0.26 2.78; Ru(s) -1.20 -0.38 -0.15; Ru(s) 0.18 2.04 -0.04; Ru(s) 1.63 -0.38 -0.06; Ru(s) -2.52 1.95 -0.07; Ru(s) -2.50 -2.71 -0.07; Ru(s) 0.19 -2.74 -0.08; H(l) 1.57 -6.55 2.21; H(l) 2.80 5.19 2.17; N(l) -6.57 -2.02 1.13"}}, "notes": ["Where a top lies below the reactants or the products, the barrier is only the rise to the higher of those.", "In RPBE the reactant lies above the free molecule at this structure, so barriers and rates from that state mean little there."], "run_times": ["a search for a fragment's layers with the learned potential PET-MAD (162 atoms): 2,599 s on 16 vCPUs (AMD EPYC).", "anneals by molecular dynamics, and relaxations with a learned potential, and not DFT (112 atoms): 93 s on one shared H100.", "relaxations with a learned potential, and not DFT (112 atoms): 1 s on one shared H100.", "rev-vdW-DF2 relaxation of a slab in our DFT code, 4 runs (112 atoms): 84 to 139 s each on 16 vCPUs (AMD EPYC).", "rev-vdW-DF2 single point on a slab in our DFT code, with a search for lower electronic states, 3 runs (112 atoms): 53 to 820 s each on 16 vCPUs (AMD EPYC).", "a search for a fragment's poses with the learned potential PET-MAD (135 atoms): 962 s on 16 vCPUs (AMD EPYC).", "a search for a step's saddles with the learned potential PET-MAD, 6 runs (135 to 147 atoms): 1,256 to 8,744 s each on 16 vCPUs (AMD EPYC, Intel Xeon).", "a search for a fragment's poses among spectators with the learned potential PET-MAD (147 atoms): 1,818 s on 16 vCPUs (AMD EPYC).", "rev-vdW-DF2 search for a saddle and its ends in our DFT code, with the learned potential PET-MAD choosing the steps, 5 runs (147 atoms): 1,383 to 4,374 s each on 16 vCPUs (AMD EPYC, Intel Xeon).", "r²SCAN+rVV10 single point on a slab in our DFT code, with a search for lower electronic states, 2 runs (112 to 147 atoms): 317 to 759 s each on 16 vCPUs (AMD EPYC).", "optB88-vdW single point on a slab in our DFT code, with a search for lower electronic states, 2 runs (112 to 147 atoms): 142 to 527 s each on 16 vCPUs (AMD EPYC, Intel Xeon).", "RPBE single point on a slab in our DFT code, with a search for lower electronic states, 2 runs (112 to 147 atoms): 80 to 97 s each on 16 vCPUs (AMD EPYC).", "a run of our DFT code that needed more memory (147 atoms): 410 s on 16 vCPUs (AMD EPYC).", "rev-vdW-DF2 single point on a slab in our DFT code, with a search for lower electronic states (147 atoms): 614 s on 32 vCPUs (AMD EPYC).", "rev-vdW-DF2 force constants of an adsorbate by finite differences in our DFT code, 6 runs (147 atoms): 1,420 to 2,754 s each on 16 vCPUs (AMD EPYC, Intel Xeon)."]}